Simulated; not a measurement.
{"step": "Al(C2H5)3Br* → Al(C2H5)2Br* + C2H5*", "face": "γ-TiAl(110)", "about": "Part of a network of reactions for the thermal atomic layer deposition of TiAl on itself. The slab was cut from the crystal at rev-vdW-DF2's lattice (a = 2.808, c = 4.064 Å), and is 8.4 Å thick, with its lowest 57% of atoms held and Al outermost. Its indices are those of the usual four-atom cell, whose a is √2 times that one. In rev-vdW-DF2 it had the lowest surface energy, by only 1 to 3%, of 8 endings of 5 low-index faces that aren't polar, each in its smallest cell, at chemical potentials midway between those of the film's equilibria with its two neighbouring solids. In rev-vdW-DF2's tests of this slab with Cl, CO and an adatom, a finer k-mesh than the energies' moved an energy of adsorption by up to 0.02 eV (1.3%), a wider cell (where the site was the same) by 0.02 eV (1.4%), and more held layers by 0.09 eV (6.0%), where the percentages are of those energies' mean size. The film is taken to be this form of the crystal, though it may grow in another, or be amorphous. The clean slab has no moment in rev-vdW-DF2, but r²SCAN+rVV10 has a magnetic state that is 5 meV an atom lower, which isn't used.", "method": "Plane-wave PAW DFT in our DFT code. rev-vdW-DF2 made the structures and vibrations, from starts that learned potentials proposed, and r²SCAN+rVV10, optB88-vdW and RPBE are single points on those structures. optB88-vdW is close kin to rev-vdW-DF2, so their agreement shows little, and RPBE has no dispersion, so it binds large fragments too weakly. A star marks what is adsorbed. Each fragment is alone in its cell on a clean face, where a film that grows is crowded and rough. Energies are electronic, with no zero-point energy unless they say so. The slab is Al48Ti36, with its lowest 48 atoms held, in a cell of 1.37 nm² by 30 Å, with a dipole correction. Its k-mesh is 2×2 shifted for structures and 3×3 for energies, which are extrapolated from a Gaussian smearing of 0.2 eV. Each energy had a search for lower electronic states. rev-vdW-DF2's also tested for a magnet, and the other methods have spin only where it found one. Wavenumbers are with the slab held still, so by the reduced mass the stretch of a bond to one of its atoms is too low, by up to about half where that atom is much the lighter. Reactants and products are each at their lowest found, and apart, from runs that aren't among those timed here. Atoms count as bonded within 1.22 times the sum of their covalent radii plus 0.1 Å, and hollows of different stacking aren't told apart.", "search": "The learned potential PET-MAD began 18 scans and 40 guesses with the bonds half made, and refined the lowest, which it also tried at 24 other places. Another learned potential climbed from 32 copies of the lowest tops. DFT tried 4 of the lowest paths, and a lower one may exist. Moves between sites and conformers are taken to be faster than the step. One calculator jumped between all these structures, which is the likely cause of any warning on its trajectory's energy.", "known_errors": ["Against 15 barriers of small molecules on Ru, Rh, Ir and NiAl, derived from measurements (three are those of functionals that match molecular beams, one of them RPBE), the mean absolute error was 0.41 eV (46% of the mean size) in rev-vdW-DF2, 0.50 (55%) in r²SCAN+rVV10, 0.35 (39%) in optB88-vdW and 0.16 (18%) in RPBE. On average rev-vdW-DF2 put the 7 from the gas 0.56 eV (77%) too low, the 5 splittings on the surface 0.29 eV (31%) too low and the 3 recombinations 0.28 eV (22%) too high. In rev-vdW-DF2, 29 differences between them of over 0.2 eV (0.87 on average) were 58% off, and 86% had the right sign. So rev-vdW-DF2 missed our pass mark (0.2 eV and 25%, with differences under 50% off and 85% right in sign). RPBE met it. Trends between faces are barely tested. No measured case had a halogen, a precursor or a large ligand, or was on Mo or a silicide.", "In all 26 whole reactions that were checked against tabulated enthalpies (of metal halides, carbonyls and RuO₄), all four methods put the way from the gaseous precursor to the film too far uphill, by a mean 1.6 to 1.9 eV a molecule (47% to 57% of the mean size). Their spread doesn't show this error, and how it's shared among the steps is unknown.", "A random 162 steps were searched again on PET-MAD alone, about three times as hard and from another seed. In rev-vdW-DF2 its top was over 0.1 eV lower (about 14% of a typical barrier) in 24, and that much higher in 11. Only 10 of the lower ones were converged saddles that lead to the products, and those were at most 0.5 eV lower.", "As a test of the program alone, VASP made r²SCAN+rVV10 single points on the same structures for 1099 steps of smaller fragments without spin. Its barriers differed from our DFT code's by a mean 0.004 eV (0.6% of their mean size), and by at most 0.03."], "outcome": "On the lowest proposed path DFT couldn't converge this step's saddle, so the barrier is only an estimate, which may be too high or too low. The top is no stationary point: DFT relaxed it with its reacting coordinates held where PET-MAD's path was highest, and with springs on any other bond within the adsorbate that was about to part. Its distances from the slab were held too, as a first relaxation slid away from that point or was otherwise unsound. ", "reaction_energy_eV": {"rev-vdW-DF2": -0.47, "r²SCAN+rVV10": -0.56, "optB88-vdW": -0.35, "RPBE": -0.3, "range": "0.26 eV, 62% of their mean size (0.21 eV without RPBE)", "signs": "agree"}, "in_rev-vdW-DF2": {"apart": {"Al(C2H5)3Br*": "Br to 1 Al; C to 1 Al", "Al(C2H5)2Br*": "Al to 4 Al and 1 Ti; Br to 1 Al; C to 1 Al", "C2H5*": "C to 1 Al"}, "at_the_top": {"bonds_to_the_slab_Å": {"C3–Al(s)": [2.01]}, "own_bonds_Å": {"Al1–Br2": 2.35, "C3–C6": 1.53, "Al1–C10": 1.96, "C10–C13": 1.54, "Al1–C17": 1.96, "C17–C20": 1.54}, "bader_charge_e": -0.83, "bader_charges_e": {"Al1": 2.18, "Br2": -0.8, "C3": -0.62, "C6": 0.02, "C10": -0.69, "C13": 0.04, "C17": -0.7, "C20": 0.02}, "work_function_eV": {"clean": 4.29, "with_it": 3.98}, "largest_move_of_a_slab_atom_Å": 0.31, "wavenumbers_cm-1": "22i 8 24 31 37 50 58 60 85 90 102 112 118 129 204 206 224 238 251 299 306 448 518 593 599 602 650 877 894 899 909 936 941 984 987 991 1108 1175 1182 1201 1210 1215 1351 1359 1368 1379 1388 1390 1432 1442 1444 1448 1450 1456 2865 2880 2894 2900 2912 2922 2925 2936 2942 2951 2965 2967 2980 2981 2997", "structure_Å": "Al1 0.00 0.00 3.89; Br2 1.08 1.89 3.01; C3 0.52 -3.08 2.31; H4 -0.51 -2.74 2.56; H5 1.21 -2.25 2.54; C6 0.90 -4.32 3.11; H7 0.88 -4.16 4.20; H8 0.19 -5.15 2.90; H9 1.90 -4.68 2.84; C10 1.11 -0.99 5.16; H11 0.70 -2.01 5.24; H12 0.94 -0.53 6.15; C13 2.62 -1.03 4.86; H14 3.17 -1.58 5.65; H15 3.05 -0.02 4.81; H16 2.84 -1.53 3.91; C17 -1.91 -0.09 3.46; H18 -1.99 -0.63 2.49; H19 -2.41 -0.74 4.20; C20 -2.63 1.27 3.35; H21 -2.15 1.91 2.60; H22 -3.69 1.15 3.07; H23 -2.61 1.82 4.31; Al(s) 0.56 -3.28 0.31"}}, "notes": ["Past the top further bonds part, to give Al(C2H5)* + 2 C2H5* + Br*, so the path doesn't end at the equation's products, and any backward rate follows only from detailed balance."], "run_times": ["a search for a fragment's poses with the learned potential PET-MAD (107 atoms): 1,187 s on 16 vCPUs (AMD EPYC).", "a search for a step's saddles with the learned potential PET-MAD (107 atoms): 2,448 s on 16 vCPUs (AMD EPYC).", "rev-vdW-DF2 search for a saddle and its ends in our DFT code, with the learned potential PET-MAD choosing the steps, 2 runs (107 atoms): 3,126 to 3,678 s each on 16 vCPUs (AMD EPYC, Intel Xeon).", "rev-vdW-DF2 relaxation of a slab in our DFT code (84 atoms): 24 s on 16 vCPUs (AMD EPYC).", "rev-vdW-DF2 single point on a slab in our DFT code, with a search for lower electronic states, 3 runs (84 to 107 atoms): 24 to 740 s each on 16 vCPUs (AMD EPYC, Intel Xeon).", "r²SCAN+rVV10 single point on a slab in our DFT code, with a search for lower electronic states, 2 runs (84 to 107 atoms): 224 to 289 s each on 16 vCPUs (Intel Xeon).", "optB88-vdW single point on a slab in our DFT code, with a search for lower electronic states, 2 runs (84 to 107 atoms): 51 to 148 s each on 16 vCPUs (AMD EPYC, Intel Xeon).", "RPBE single point on a slab in our DFT code, with a search for lower electronic states, 2 runs (84 to 107 atoms): 134 to 141 s each on 16 vCPUs (Intel Xeon).", "searches for saddles and their ends with a learned potential, and not DFT (107 atoms): 30 s on one shared H100.", "rev-vdW-DF2 relaxation of a held top in our DFT code, with the learned potential PET-MAD choosing the steps (107 atoms): 57 s on 16 vCPUs (AMD EPYC).", "rev-vdW-DF2 force constants of an adsorbate by finite differences in our DFT code, 4 runs (107 atoms): 564 to 2,582 s each on 16 vCPUs (AMD EPYC, Intel Xeon)."]}